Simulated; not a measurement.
{"formula": "Cd3BeS4", "space_group": "P-43m", "property": "point defect", "of": {"defect": "interstitial H"}, "method": {"name": "DD-RSH-CAM supercell at one k-point, with the atoms held where r²SCAN left them after a search in PBEsol, and corrected for its size", "program": "VASP 6.6.1, with our DFT code for the band gap and the permittivities, and pydefect 0.10.1 for the correction", "known_error": "Hydrogen's levels were 0.13 eV from measured ones on average in eight semiconductors."}, "notes": ["Charges from +1 to −1 were calculated, in a supercell of 48 atoms whose images lie 9.7 Å apart. There, at one mean-value k-point, away from Γ, VASP relaxed ten defect structures with PBEsol, and then, with r²SCAN, the best at each charge that the defect held. A relaxation stops, often at its first step in the second functional, once it is predicted to gain under 4 meV more in the first or 8 meV in the second, and that gain is counted. One that runs out of steps may have up to 50 meV left. The size correction (after Kumagai and Oba) uses a static permittivity of 9.0.", "VASP then ran DD-RSH-CAM on four of the defect's structures and on the perfect cell, with the atoms held. Those are the states that were stable in r²SCAN or might become so, and the hybrid hasn't tested any other charge. The valence-band top is the perfect cell's highest level, moved by r²SCAN's step from its k-point to the true top, and the gap of 3.3 eV is DD-RSH-CAM's by our DFT code. DD-RSH-CAM's share of exact exchange falls from 100% at short range to 18% at long range, which is the inverse of the crystal's electronic permittivity, and is half way between at 0.4 Å.", "Only its likeliest places were calculated, so a lower one may have been missed. Only the nearest neighbours are listed, so longer bonds may be left out.", "The remaining notes are on the crystal's structure and ground state.", "The gap in r²SCAN is typically 20 to 30% too narrow, by our tests."], "values": {"host_band_gap_eV": 3.29, "stable_charges": [1, -1], "transition_levels": [{"charges": "+1/-1", "above_valence_band_eV": 2.59, "below_conduction_band_eV": 0.71}]}, "structure": {"cell": {"a": 5.616}, "sites": [["Cd", "3c", 0, 0.5, 0.5], ["Be", "1a", 0, 0, 0], ["S", "4e", 0.2216, 0.2216, 0.2216]], "relaxed_in": "r²SCAN", "starting_structure": "a calculated one from the Alexandria database"}, "ground_state": {"method": "r²SCAN", "program": "our DFT code", "energy_above_hull_meV_per_atom": 51, "magnetic_order": "none"}, "notes_on_the_results": {"notes": ["As the Fermi level rises through the gap, the defect's charge goes from +1 to −1. (+1/−1) lies 2.59 eV above the valence-band top and 0.71 eV below the conduction-band bottom. It takes more than one electron at once (negative U), and there the charge 0 lies 0.67 eV higher by a hydrogen-like estimate.", "Counting from the valence-band top, the study from r²SCAN's energies, in HSE06's gap of 2.8 eV, has (+1/−1) at 2.12 eV. That puts (+1/−1) 0.64 eV below HSE06's conduction-band bottom.", "At a charge of +1, it has 1 S at 1.32 Å, and one S atom has moved 0.8 Å away from it. At a charge of −1, it has 3 Cd at 2.05 Å."]}, "run_times": {"this_property": ["Our DFT code, r²SCAN DFPT permittivity and Born charges with their ground state (8 atoms, 5×5×5 k-mesh, further k-points of its own for the field's response): 25 s on 4 vCPUs (AMD EPYC).", "Our DFT code, RPA@r²SCAN dielectric matrix at one q-point with its ground state (8 atoms, 4 k-points, 739 empty bands, 150 eV screening cutoff): 8 s on 16 vCPUs (AMD EPYC).", "Our DFT code, DD-RSH-CAM single point (8 atoms, 54 k-points): 11 s on 16 vCPUs (AMD EPYC).", "Our DFT code, DD-RSH-CAM's screened stand-in single point with band energies (8 atoms, 54 k-points, bands at 2 k-points): 26 s on 16 vCPUs (Intel Xeon).", "Our DFT code, r²SCAN single point (8 atoms, 54 k-points): 6 s on 4 vCPUs (AMD EPYC).", "Our DFT code, HSE06 single point with band energies (8 atoms, 54 k-points, bands at 2 k-points): 23 s on 16 vCPUs (AMD EPYC).", "Our DFT code, r²SCAN single point with band energies (8 atoms, 5×5×5 k-mesh, bands at 4 k-points): 6 s on 4 vCPUs (AMD EPYC).", "Our DFT code, r²SCAN DFPT Γ-point phonons, permittivity and Born charges with their ground state (8 atoms, 5×5×5 k-mesh, further k-points of its own for the field's response): 24 s on 16 vCPUs (AMD EPYC).", "pydefect, finite-size charge corrections, 15 runs: 2 to 3 s each on 4 vCPUs (AMD EPYC), summing to 32 s.", "Its runs, timed or not, include those on the perfect crystal, and the semilocal search for the defect's structures."]}}